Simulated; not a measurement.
{"formula": "Na3AlF6", "space_group": "P2_1/c", "property": "relaxed structure and ground state", "method": {"name": "r²SCAN-L", "program": "VASP 6.6.1", "in_general": "The crystal is relaxed with density functional theory in VASP, a plane-wave PAW code, using r²SCAN-L, a meta-GGA functional that takes the density's Laplacian in place of the orbitals' kinetic energy, with spin. DFT starts from a learned potential's guess (PET-MAD or PET-OMat) where that lies near the starting structure, and from the starting structure too where the guess goes far. A few collinear magnetic orders are tried wherever a moment survives, and the relaxation keeps the starting symmetry unless such an order lowers it. All this is at 0 K, for perfectly ordered crystals, without zero-point energy, spin–orbit coupling, a Hubbard U or long-range dispersion forces. VASP gives the energies, forces and stresses, and our own optimiser moves the atoms and the cell, with the stress corrected for the finite cutoff. With moments it converges badly in VASP at these settings. In our tests on 16 small magnets a tenth of its runs failed, and only four crystals had a result after four or more hours on 16 CPUs. Four elements that it doesn't take here converged in it to energies that seem too low by over 0.1 eV per atom, and a compound could do the same.", "caveats": ["In our tests this functional took one or more elements, which it isn't run on, to energies that seem too low by over 0.1 eV per atom. A compound could do the same."]}, "structure": {"cell": {"a": 5.358, "b": 5.58, "c": 9.357, "beta": 124.59}, "sites": [["Na", "2a", 0, 0, 0], ["Na", "4e", 0.2284, 0.058, 0.7464], ["Al", "2d", 0.5, 0, 0.5], ["F", "4e", 0.1761, 0.1753, 0.451], ["F", "4e", 0.2683, 0.7301, 0.4329], ["F", "4e", 0.3899, 0.0482, 0.2795]], "relaxed_in": "r²SCAN-L", "starting_structure": "a measured one from the Crystallography Open Database", "before_relaxation": {"space_group": "P2_1/c", "cell": {"a": 5.405, "b": 5.593, "c": 9.448, "beta": 124.71}, "sites": [["Na", "2a", 0, 0, 0], ["Na", "4e", 0.2344, 0.052, 0.7482], ["Al", "2d", 0.5, 0, 0.5], ["F", "4e", 0.1785, 0.1765, 0.453], ["F", "4e", 0.2715, 0.7285, 0.4362], ["F", "4e", 0.3848, 0.0436, 0.2818]]}}, "values": {"volume_Å3_per_atom": 11.52, "density_g_per_cm3": 3.03, "formation_energy_eV_per_atom": -3.26, "band_gap_eV": 7.51, "least_direct_gap_eV": 7.58, "magnetic_order": "none"}, "measured": ["Measured at an unlisted temperature: a = 5.405 Å, b = 5.593 Å, c = 9.448 Å and β = 124.71° (Ross et al., Journal of Solid State Chemistry, 2003; COD 9012281). The relaxed volume is 1.9% smaller. In the measured cell, the relaxed fractional coordinates put every atom within 0.06 Å of its measured place."], "notes_on_the_results": {"notes": ["Relaxed Na₃AlF₆: space group P2_1/c, 20 atoms in the primitive cell, 11.52 Å³ per atom, 3.03 g/cm³", "Neighbours: Na1 has 6 F (2 at 2.21, 2 at 2.25 and 2 at 2.27 Å) [NaF₆ octahedron, angles 85 to 95°]. Na2 has 8 F at 2.27 to 2.83 Å [1 more F at 3.24 Å]. Al has 6 F (2 at 1.81 and 4 at 1.82 Å) [AlF₆ octahedron]. F1 has 1 Al at 1.81 Å and 4 Na at 2.21 to 2.70 Å. F2 has 1 Al at 1.82 Å and 4 Na (3 at 2.27 to 2.50 and 1 at 2.83 Å). F3 has 1 Al at 1.82 Å and 3 Na (1 at 2.25, 1 at 2.27 and 1 at 2.32 Å). The shortest Na–Na distance is 3.11 Å and Na–Al 3.15 Å.", "Formation energy: −3.260 eV per atom, from bcc Na (space group Im-3m), fcc Al (space group Fm-3m) and F₂ molecules.", "Magnetism: no moments survive from a start with parallel spins.", "Band gap (r²SCAN-L): 7.51 eV, indirect, from the zone-boundary point k = (0.5, 0, 0) to Γ. The least direct gap is 7.58 eV, at Γ. Here k is in the reciprocal axes of the conventional cell."]}, "run_times": {"this_calculation": ["VASP, r²SCAN-L single point (20 atoms, 24 k-points, spin-polarised, light settings): 4.0 min on 4 vCPUs (AMD EPYC).", "VASP, r²SCAN-L single point (20 atoms, 96 k-points): 3.4 min on 16 vCPUs (AMD EPYC).", "The learned potential PET-OMat, finite-difference Hessian to precondition DFT's relaxation (20 atoms): 11 s on 4 vCPUs (AMD EPYC).", "VASP, r²SCAN-L relaxation (20 atoms, 24 k-points, 3 steps): 3.9 min on 16 vCPUs (AMD EPYC).", "VASP, r²SCAN-L single point with band energies (20 atoms, 36 k-points, bands at 117 k-points): 5.7 min on 16 vCPUs (AMD EPYC).", "Together these used 3.7 vCPU-hours."]}}